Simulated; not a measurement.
{"formula": "CsK2InCl4", "space_group": "P2/m", "property": "band gap", "method": {"name": "HSE06, without phonons or spin–orbit coupling, but for the values that name the coupling", "program": "dft"}, "notes": ["Coordinates of k are in the reciprocal axes of the conventional cell."], "values": {"band_gap_eV": 4.26, "gap_type": "indirect", "valence_top_at": "zone-boundary point k = (0.5, 0.5, 0)", "conduction_bottom_at": "zone-boundary point k = (0.5, 0, 0)", "least_direct_gap_eV": 4.39, "least_direct_gap_at": "zone-boundary point k = (0.5, 0, 0)", "band_gap_with_spin_orbit_eV": 4.24}, "structure": {"cell": {"a": 7.797, "b": 4.508, "c": 8.005, "beta": 108.93}, "sites": [["Cs", "1a", 0, 0, 0], ["K", "1f", 0, 0.5, 0.5], ["K", "1g", 0.5, 0, 0.5], ["In", "1e", 0.5, 0.5, 0], ["Cl", "2m", 0.2557, 0, 0.7346], ["Cl", "2n", 0.2695, 0.5, 0.2733]], "relaxed_in": "r²SCAN+rVV10", "starting_structure": "a calculated one from the Alexandria database"}, "ground_state": {"method": "r²SCAN+rVV10", "program": "dft", "energy_above_hull_meV_per_atom": 75, "band_gap_eV": 3.64, "magnetic_order": "none"}, "notes_on_the_results": {"notes": ["The gap with spin–orbit coupling is HSE06's, less the 0.02 eV that the coupling takes from the gap in r²SCAN on this structure."], "on_the_method": {"known_error": "In our tests on ten ionic halides to which it gave 4 to 6 eV, HSE06 was 1.1 to 2.6 eV narrower than the measured band gap."}}, "run_times": {"this_property": ["HSE06 single point with band energies (8 atoms, 16 k-points, bands at 3 k-points): 17 s on 16 vCPUs (Intel Xeon).", "r²SCAN single point, 2 runs (8 atoms): 5 s (32 k-points) and 23 s (128 k-points) on 4 vCPUs (Intel Xeon).", "r²SCAN single point with band energies, 2 runs (8 atoms, 32 k-points): 16 s (bands at 32 k-points) and 21 s (bands at 96 k-points) on 4 vCPUs (Intel Xeon).", "r²SCAN+SOC single point with band energies (8 atoms, 32 k-points, with a search for the band edges over many further k-points): 11 s on 16 vCPUs (Intel Xeon).", "Together these used 12 vCPU-minutes.", "Of these, the runs added for a study of the band edges with spin–orbit coupling (methods run: r²SCAN, r²SCAN+SOC) used 7.3 vCPU-minutes.", "A calculation may also rest on runs that weren't added for it."]}}